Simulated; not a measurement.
{"formula": "Y3Ga5", "space_group": "Pnma", "property": "electric field gradients and quadrupole couplings", "method": {"name": "r²SCAN", "program": "dft", "known_error": "In our tests on 74 crystals, 83 quadrupole couplings of various elements lay typically 10% from the measured ones, and within 25% four times in five, though small ones can be far off."}, "notes": ["The gradients are for atoms at rest. Vzz is the tensor's principal value of largest size. A coupling is the size of eQVzz/h, for the isotope's tabulated quadrupole moment Q (Stone, IAEA, INDC(NDS)-0833, 2021). A site's number counts its element's sites in the structure's order."], "caution": "Some of these results are doubtful; see the notes after them.", "structure": {"cell": {"a": 11.437, "b": 9.62, "c": 6.13}, "sites": [["Y", "4c", 0.0785, 0.25, 0.149], ["Y", "8d", 0.1489, 0.5115, 0.6118], ["Ga", "4c", 0.0043, 0.25, 0.6286], ["Ga", "4c", 0.2539, 0.25, 0.819], ["Ga", "4c", 0.3031, 0.25, 0.4058], ["Ga", "8d", 0.0892, 0.5553, 0.1284]], "relaxed_in": "r²SCAN", "starting_structure": "a calculated one from the Materials Cloud three-dimensional crystals database, as copied in the data set Massive Atomic Diversity"}, "values": {"sites": {"Y1": {"Vzz_1e21_V_per_m2": 1.99, "asymmetry": 0.53}, "Y2": {"Vzz_1e21_V_per_m2": 1.55, "asymmetry": 0.95}, "Ga1": {"Vzz_1e21_V_per_m2": 7.66, "asymmetry": 0.43, "Vzz_axis": "along a (towards a neighbouring Ga)", "isotope": "69Ga", "quadrupole_coupling_size_MHz": 31.7, "highest_NQR_line_MHz": 16.3}, "Ga2": {"Vzz_1e21_V_per_m2": 5.41, "asymmetry": 0.46, "Vzz_axis": "at 83° to its shortest bond (to Ga)", "isotope": "69Ga", "quadrupole_coupling_size_MHz": 22.4, "highest_NQR_line_MHz": 11.6}, "Ga3": {"Vzz_1e21_V_per_m2": 1.38, "asymmetry": 0.06, "Vzz_axis": "at 52° to its shortest bond (to Ga)", "isotope": "69Ga", "quadrupole_coupling_size_MHz": 5.7, "highest_NQR_line_MHz": 2.85}, "Ga4": {"Vzz_1e21_V_per_m2": 4.2, "asymmetry": 0.64, "Vzz_axis": "towards a neighbouring Ga", "isotope": "69Ga", "quadrupole_coupling_size_MHz": 17.4, "highest_NQR_line_MHz": 9.26}}}, "ground_state": {"method": "r²SCAN", "program": "dft", "energy_above_hull_meV_per_atom": 30, "magnetic_order": "none"}, "notes_on_the_results": {"notes": ["By Löwdin's projections, Ga1's p orbital along the axis of Vzz holds 0.63 electrons, and the two across it 0.82 each on average; Ga2's p orbital along the axis of Vzz holds 0.65 electrons, and the two across it 0.77 each on average; Ga4's p orbital along the axis of Vzz holds 0.68 electrons, and the two across it 0.81 each on average. These counts move charge from anions to cations, so they compare only between sites with like neighbours, and to about 0.03 electron. In our tests an imbalance of under 0.2 electron followed the gradient poorly.", "At Y1 and Y2, a coarser mesh of k-points may change the gradient by up to a quarter, or by 0.04 × 10²¹ V/m² where it is small.", "Where the asymmetry is near 1, Vzz's sign and axis say little.", "The remaining notes are on the crystal's structure and ground state.", "Learned potentials relaxed some other structures of this formula and put them higher, and DFT didn't calculate them, so one may still be lower."]}, "run_times": {"this_property": ["r²SCAN single point with electric field gradients, 2 runs (32 atoms): 27 s (90 k-points) and 42 s (144 k-points) on 16 vCPUs (AMD EPYC).", "r²SCAN single point (32 atoms, 144 k-points): 65 s on 16 vCPUs (AMD EPYC).", "Together these used 36 vCPU-minutes."]}}